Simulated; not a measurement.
{"formula": "Ba6PdAg", "space_group": "P-31c", "property": "surface energy and work function", "of": {"face": "(1 0 -1 1)", "termination": "half a plane of Pd, with Ba at 0.36 Å and Ba at 0.76 Å beneath it as cut"}, "method": {"name": "r²SCAN on a slab", "program": "dft"}, "notes": ["The cut leaves half of one plane on each side, and a face that ends in a whole plane can have very different values.", "The cut breaks 2.2 Ba–Pd (3.19 Å) and 1.5 Ba–Ag (3.37 Å) bonds per nm², for the two new faces together.", "The slab is bare and stoichiometric. A learned potential (PET-OMat) chose its cut and starting positions, from which r²SCAN relaxed it.", "The remaining notes are on the crystal's structure and ground state.", "r²SCAN can give a metal moments that are too large, or that the real one lacks, and can choose the wrong order."], "caution": "Some of these results are doubtful; see the notes after them.", "structure": {"cell": {"a": 8.02, "c": 15.393}, "sites": [["Ba", "12i", 0.0002, 0.3228, 0.6209], ["Pd", "2b", 0, 0, 0], ["Ag", "2c", "1/3", "2/3", 0.25]], "relaxed_in": "r²SCAN", "starting_structure": "a calculated one from the Alexandria database", "slab": {"atoms": 64, "thickness_A": 12.7, "surface_cell": {"a": 16.04, "b": 17.36, "gamma": 76.6}}}, "values": {"surface_energy_J_per_m2": null, "work_function_eV": null}, "ground_state": {"method": "r²SCAN", "program": "dft", "energy_above_hull_meV_per_atom": 14, "magnetic_order": "ferromagnetic", "kind_of_order_is_decided_in_this_method": false}, "notes_on_the_results": {"notes": ["More than 3.5 Å below the face, neighbouring atoms move 1.7 Å against each other as the slab relaxes, so it may no longer be a piece of this crystal. So its figures are unreliable, and none is given as a value.", "The remaining notes are on the crystal's structure and ground state.", "The magnetic order is undecided, since no order with opposed spins was tried."], "on_the_method": {"known_error": "None applies, since it gives no value."}}, "run_times": {"this_property": ["The learned potential PET-OMat, first guess at the structure, which DFT may not use (16 atoms): 8 s on 4 vCPUs (AMD EPYC).", "The learned potential PET-OMat, screening and relaxations of candidate slabs, 3 runs (at most 96 atoms): from 32 s (1 face) to 5.3 min (14 faces) on 16 vCPUs, summing to 7.3 min.", "r²SCAN relaxation in a fixed cell, 6 runs (spin-polarised, cell with vacuum): from 4.0 min (16 atoms, 25 k-points, 4 steps) to 40 min (32 atoms, 15 k-points, 5 steps) on 16 vCPUs, summing to 1.9 h.", "r²SCAN relaxation in a fixed cell (64 atoms, 9 k-points, spin-polarised, cell with vacuum, 29 steps): 1.8 h on 32 vCPUs (Intel Xeon).", "r²SCAN single point, 12 runs (spin-polarised): from 76 s (16 atoms, 245 k-points) to 35 min (32 atoms, 28 k-points, cell with vacuum) on 16 vCPUs, summing to 3.2 h.", "Together these used 141 vCPU-hours.", "These runs were for 7 cuts of its faces together."]}}